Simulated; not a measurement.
{"formula": "LuNiSb", "space_group": "F-43m", "property": "band gap", "method": {"name": "HSE06, without phonons or spin–orbit coupling, but for the values that name the coupling", "program": "dft", "known_error": "In our tests on eight compounds of Cr, Fe, Co or Ni without moments, HSE06's gap was always wider than the measured one, by 0.5 to 2.3 eV, about as much as it lay above plain r²SCAN's."}, "notes": ["HSE06's band edges were sought on its k-mesh, at points where the ground state's bands lie at or near their edges, and where its own levels pointed to a narrower gap. So a place that symmetry doesn't fix is usually taken from those bands, and is only rough.", "The change that spin–orbit coupling makes to the gap is from HSE06 made self-consistent with it.", "Coordinates of k are in the reciprocal axes of the conventional cell."], "values": {"band_gap_eV": 0.34, "gap_type": "indirect", "valence_top_at": "Γ", "conduction_bottom_at": "X", "least_direct_gap_eV": 1.49, "least_direct_gap_at": "near k = (0.14, 0.05, 0)", "band_gap_with_spin_orbit_eV": 0.31, "least_direct_gap_with_spin_orbit_eV": 1.36}, "structure": {"cell": {"a": 6.225}, "sites": [["Lu", "4a", 0, 0, 0], ["Ni", "4c", 0.25, 0.25, 0.25], ["Sb", "4b", 0.5, 0.5, 0.5]], "relaxed_in": "r²SCAN", "starting_structure": "a measured one from the Crystallography Open Database"}, "ground_state": {"method": "r²SCAN", "program": "dft", "energy_above_hull_meV_per_atom": 0, "band_gap_eV": 0.31, "band_gap_with_spin_orbit_eV": 0.29, "magnetic_order": "none"}, "run_times": {"this_property": ["HSE06 single point with band energies, 2 runs (3 atoms, bands at 1 k-point): 6 s (4×4×4 k-mesh) and 14 s (6×6×6 k-mesh) on 16 vCPUs (AMD EPYC).", "HSE06+SOC single point with band energies (3 atoms, 4×4×4 k-mesh, bands at 1 k-point): 33 s on 16 vCPUs (AMD EPYC).", "Together these used 14 vCPU-minutes."]}}